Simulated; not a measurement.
{"formula": "Pt3Si2", "space_group": "Cmcm", "property": "orbital make-up of the electronic states", "method": {"name": "r²SCAN, with Löwdin's projections of the states", "program": "our DFT code", "known_error": "In our tests on 61 crystals, our DFT code and VASP agreed within 0.05 eV on a centre and 1 point on a share nine times in ten, but another choice of orbitals often changes a share by 10 to 60% of itself, and typically moves a centre by 0.1 eV, or by 0.3 for an early metal's d and 0.7 for a metal's p."}, "notes": ["Our DFT code projects the states on free atoms' orbitals, made orthogonal by Löwdin's method, and our own script averages over energy, so counts and shares are approximate.", "A shell's centre is the mean energy of the middle 80% of its filled states, over all its element's atoms, and its marks are the means around their 10% and 90% points. Its count includes its share of the bonds, so a formally empty shell has one too.", "Energies are from the Fermi level, and states are counted down to −12 eV, or −17 for Si 3p. A shell may have gaps between its marks, so its centre is a mean and needn't be a level. Weight in a distant band can pull a mark far out, and the centre too.", "Densities of states are of both spins, and are converged to about 5%, except beside narrow peaks and in dips. Those at the Fermi level are averaged over about 0.1 eV, so beside a steep edge they take in its tail.", "The rest of the states lies in shells that aren't named, such as most elements' outer s, or in no orbital, as between the atoms. Most metals' empty p shells aren't projected on, so their neighbours' counts and shares take in part of that weight.", "These states are calculated without spin–orbit coupling, which would split Pt 5d."], "structure": {"cell": {"a": 3.261, "b": 12.139, "c": 7.57}, "sites": [["Pt", "4c", 0, 0.4596, 0.25], ["Pt", "8f", 0, 0.3404, 0.5579], ["Si", "4a", 0, 0, 0], ["Si", "4c", 0, 0.2575, 0.25]], "relaxed_in": "r²SCAN", "starting_structure": "a calculated one from the Alexandria database"}, "values": {"filled_shells": {"Pt 5d": {"electrons_per_atom": 9.0, "centre_eV": -4.29, "lower_mark_eV": -7.0, "upper_mark_eV": -1.9}, "Si 3p": {"electrons_per_atom": 2.7, "centre_eV": -5.11, "lower_mark_eV": -8.3, "upper_mark_eV": -1.2}}, "states_at_the_fermi_level_per_eV_per_atom": 0.3, "mean_states_per_eV_per_atom_in_ranges_from_the_fermi_level": {"−1.5 to 0 eV": 0.38, "−0.3 to 0 eV": 0.33, "0 to 0.3 eV": 0.29, "0 to 1.5 eV": 0.29}, "shares_at_the_fermi_level_percent": {"Pt 5d": 43, "Si 3p": 34, "the rest": 24}, "states_at_the_fermi_level_per_eV_per_atom_of_its_element": {"Pt 5d": 0.22, "Si 3p": 0.26}}, "ground_state": {"method": "r²SCAN", "program": "our DFT code", "energy_above_hull_meV_per_atom": 71, "magnetic_order": "none"}, "notes_on_the_results": {"notes": ["Within 1.5 eV of the Fermi level the density of states, per eV and atom and averaged over about 0.1 eV, is highest (0.51) at the lower end of that range. Within 1.5 eV of the Fermi level it is lowest (0.22) at +0.55 eV."]}, "run_times": {"this_property": ["Our DFT code, r²SCAN single point with density of states (10 atoms, 605 k-points, 3,969-point k-mesh for the density of states): 56 s on 16 vCPUs (AMD EPYC)."]}}